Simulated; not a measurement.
{"formula": "CoP4O12", "space_group": "P2_1", "property": "magnetic ground state among collinear orders", "method": {"name": "r²SCAN+U (U = 2.3 eV on Co)", "program": "dft", "known_error": "On oxides and halides with a U in our tests, it told rightly whether a magnet has a net moment or is an antiferromagnet in 158 of 184, missed measured ordered moments by 0.3 μB on average, and gave an order to 10 of 11 that really have none. Its competing phases and elements may have used any of our builds. Put on one zero, their energies agreed within 0.13 meV per atom in nine of ten, but about one magnetic run in fifty ended in another state."}, "notes": ["The moments are spins alone, and a site's is that within a sphere whose radius is about 0.4 of its atom's shortest bond.", "A label such as O1 counts that element's sites, in the structure's order.", "In our tests on oxides, the gap in r²SCAN with a U missed measured ones by 0.5 eV on average, and was about as often too wide as too narrow."], "caution": "Some of these results are doubtful; see the notes after them.", "structure": {"cell": {"a": 5.217, "b": 13.117, "c": 7.211, "beta": 100.1}, "sites": [["Co", "2a", 0.0058, -0.0011, 0.0108], ["P", "2a", 0.3263, 0.5943, 0.3748], ["P", "2a", 0.3775, 0.931, 0.3934], ["P", "2a", 0.4792, 0.3649, 0.9613], ["P", "2a", 0.4855, 0.1379, 0.9678], ["O", "2a", 0.1193, 0.5269, 0.2672], ["O", "2a", 0.1222, 0.9589, 0.274], ["O", "2a", 0.2008, 0.6925, 0.4242], ["O", "2a", 0.2236, 0.3747, 0.0236], ["O", "2a", 0.2288, 0.1269, 0.0275], ["O", "2a", 0.2888, 0.5763, 0.9339], ["O", "2a", 0.299, 0.9293, 0.9432], ["O", "2a", 0.3899, 0.8681, 0.5648], ["O", "2a", 0.4176, 0.7517, 0.0123], ["O", "2a", 0.4397, 0.3815, 0.7393], ["O", "2a", 0.4506, 0.1171, 0.7444], ["O", "2a", 0.476, 0.5398, 0.5537]], "relaxed_in": "r²SCAN+U (U = 2.3 eV on Co)", "starting_structure": "a calculated one from the Alexandria database"}, "values": {"magnetic_order": "antiferromagnetic", "kind_of_order_is_decided_in_this_method": false, "net_moment_μB_per_formula_unit": 0.0, "site_moments_μB": {"Co": [3.09, -3.09], "O1": [0.22, -0.22], "O2": [0.1, -0.1], "O3": [0.38, -0.38], "O4": [0.06, -0.06], "O5": [0.05, -0.05], "O6": [0.09, -0.09], "O7": [0.1, -0.1], "O8": [0.17, -0.17], "O12": [0.03, -0.03]}, "list_of_orders": [{"order": "the ground state's order (spins opposed in all of the Co–Co pairs at 5.22 Å, none at 6.56 Å and all at 7.21 Å)", "energy_meV_per_magnetic_atom": -6.9}, {"order": "spins opposed in all of the Co–Co pairs at 5.22 Å, none at 6.56 Å and none at 7.21 Å", "energy_meV_per_magnetic_atom": -5.0}, {"order": "spins opposed in all of the Co–Co pairs at 5.22 Å, half at 6.56 Å and all at 7.21 Å", "energy_meV_per_magnetic_atom": -3.6}, {"order": "spins opposed in all of the Co–Co pairs at 5.22 Å, half at 6.56 Å and none at 7.21 Å", "energy_meV_per_magnetic_atom": -3.4}, {"order": "parallel spins", "energy_meV_per_magnetic_atom": 0}]}, "ground_state": {"method": "r²SCAN+U", "program": "dft", "energy_above_hull_meV_per_atom": 88}, "notes_on_the_results": {"notes": ["By their coarse meshes of k-points, the list's energies can be several meV off.", "Spins are opposed in all of the Co–Co pairs at 5.22 Å and in none at 6.56 Å. The spins form alternating (1 0 −1) layers, 4.6 Å apart.", "This is the lowest state found from 13 collinear starts. The list's distances and energies, per Co, are from rougher runs with fewer k-points, on the structure relaxed from parallel spins. With the full k-points, and relaxed only where that promised a gain, this state lies 6.9 meV per Co below parallel spins. Relaxing this order promised next to no gain, so its structure is the one to which the parallel start relaxed. The list leaves out further states, from −1.8 up.", "The electrons with a U may settle in several states, and this is the lowest that a search found in this cell."]}}